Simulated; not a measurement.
{"formula": "Sr2SnSb4", "space_group": "P-4m2", "property": "optical response and colour of a metal", "method": {"name": "r²SCAN+rVV10", "program": "dft", "known_error": "In our tests on 21 metals, its reflectance near 633 nm missed the measured one by 4 percentage points in the median, but by 19 to 28 in copper, TiN and AuAl₂, and in an earlier test by 38 in VN."}, "notes": ["The spectrum is that of independent particles, without local fields or spin–orbit coupling. The free electrons' damping isn't calculated, but taken as 0.1 eV. The transitions between bands are smeared by 0.1 eV, and their lifetimes, which would smooth peaks and dips, are left out.", "A reflectance is a flat surface's at normal incidence, and the colour is that of its mirror reflection in daylight. They and ε are means over polarisations. The film is free-standing and has that mean ε, and the sunlight is AM1.5G. The sphere is far smaller than the wavelength, and a value for a range is a mean over photon energy. The dip is the lowest clear local minimum from 390 to 750 nm, and its place is only rough.", "The lowest plasmon is taken as the first energy at which ε₁ rises through zero with an ε₂ under 2, or under 5 if that zero is sharp. The strongest peak of energy loss can lie far higher. Over 8 eV ε₁ often grazes zero, so the plasmon can be many eV wide, and another zero could have counted. Its energy hasn't been tested against measurement."], "values": {"unscreened_plasma_energy_of_free_electrons_eV": 4.37, "least_unscreened_plasma_energy_over_polarisations_eV": 0.4, "polarisation_of_plasmon_and_onset": "across c", "lowest_plasmon_eV": 13.25, "interband_onset_eV": null, "reflectance_percent": {"450 nm": 43, "550 nm": 31, "633 nm": 35, "650 nm": 36}, "permittivity_at_633_nm": {"ε1": 4.3, "ε2": 9.2}, "dip_in_reflectance": {"wavelength_nm": 540, "reflectance_percent": 31}, "interband_ε2": {"0.5 eV": 11, "0.75 eV": 10, "1 eV": 9.8, "1.25 eV": 7.0, "1.5 eV": 8.4, "2 eV": 8.5, "3 eV": 19, "5 eV": 7.9}, "colour_CIELAB": {"L*": 64, "a*": 8, "b*": -13, "C*": 15}, "sunlight_absorbed_by_an_opaque_piece_percent": 51, "daylight_through_a_10_nm_film_percent": 46, "width_of_hyperbolic_range_eV": 1.04, "absorption_of_a_small_sphere_in_water_um2_per_um3": {"400 to 700 nm": 13, "700 to 1350 nm": 9.8}, "mean_interband_ε2_from_800_to_2500_nm": 9.5}, "structure": {"cell": {"a": 4.417, "c": 11.617}, "sites": [["Sr", "2g", 0, 0.5, 0.2744], ["Sn", "1a", 0, 0, 0], ["Sb", "1c", 0.5, 0.5, 0.5], ["Sb", "1d", 0, 0, 0.5], ["Sb", "2g", 0, 0.5, 0.8443]], "relaxed_in": "r²SCAN+rVV10", "starting_structure": "a calculated one from the Alexandria database"}, "ground_state": {"method": "r²SCAN+rVV10", "program": "dft", "energy_above_hull_meV_per_atom": 63, "magnetic_order": "none"}, "notes_on_the_results": {"notes": ["The free electrons' plasma energy is 4.37 eV (5.3 across c and 0.4 along c). The plasmon is given for light polarised across c, where the crystal conducts best. That polarisation's ε₁ first rises through zero at 1.80 eV, but with an ε₂ of 6.2 that is too damped to count as a plasmon. The lowest zero that is sharp, or has little loss, is the plasmon at 13.25 eV.", "Up to 8 eV, the mean ε₂ of the transitions between bands has local peaks of 13 at 0.6 eV, 20 at 3.0 eV and 11 at 4.5 eV. For light polarised across c, the ε₂ of the transitions between bands is already over 1 at 0.3 eV, the lowest energy that is looked at, so no onset is given. A clear window, in which it stays under 1 just above the plasmon, is looked for only where the plasmon lies under 5 eV.", "At 633 nm, by axis, ε is 1.3 + 6.6i across c and 10 + 14i along c. Depending on the polarisation, it reflects 32% across c and 43% along c, a contrast of 11 points.", "Between 0.5 and 5 eV, a small sphere of it in water absorbs with its most prominent peak at 1.68 eV, where its cross-section for each volume is 21 μm² per μm³ and ε is −2.7 + 5.9i for the polarisation that absorbs most. By 5 eV that cross-section has risen further, to 65. The sphere's plasmon needs ε₁ near −3.5 and a small ε₂.", "From 0.3 eV, the lowest energy that is looked at, to 1.34 eV the crystal is hyperbolic: ε₁ is negative for one polarisation and positive for another, and in both larger in size than ε₂. The loss matters least at 0.39 eV, where ε is −169 + 53i across c and 16 + 2.6i along c. Its upper end is set by the negative ε₁, and just beyond it ε is −8.5 + 8.6i across c."]}, "run_times": {"this_property": ["r²SCAN+rVV10 single point with independent-particle optics (7 atoms, 256 k-points, 128-point k-mesh for the optics, 119 bands, k·p interpolation between the k-points): 2.0 min on 4 vCPUs (Intel Xeon)."]}}